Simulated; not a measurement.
{"material": "amorphous SiO₂/largely crystalline HfO₂ with an oxide layer of 75% Pa and 25% In", "family": "dipole layers between amorphous silica and largely crystalline hafnia", "design": {"dopant": "In", "codopant": "Pa", "share": 75}, "added_cations_1e14_per_cm2": {"In": 1.81, "Pa": 5.44}, "method": "Learned potentials made this structure. NEP89 quenched the two films, and PET-MAD relaxed them, and then, with every mass set to 25 u, melted the middle of the stack at 5000 K, held it at 3200 K for 4.5 ps, cooled it to 1400 K in 9 ps and then to 100 K, and relaxed it. r²SCAN at 500 eV (PAW, Γ point, dipole correction) then relaxed it for up to 12 steps, towards 0.12 eV/Å. Atoms tagged 0 stayed where the potentials put them, and those tagged 2 moved as one body. The undoped stacks' and crystalline oxides' values were calculated beforehand in the DFT code, with the same PAW files. A threshold shift is the vacuum step of a blank, which is the same stack with a layer of HfO₂, less this stack's.", "check_against_measurements": "This method missed its check: for six elements, differences between mean shifts were 0.32 V off, where 0.25 was allowed and predicting no change gives 0.44. That supports a large change's direction, and not its size. The other quantities are unchecked. No measured shift was compared for In. No measured shift was compared for Pa.", "limits": "There is no silicon channel, gate metal or fixed charge, and the layer was put at the interface by hand. The potentials have no explicit long-range electrostatics. PET-MAD's energies favour large dipoles more than r²SCAN's do, so it probably exaggerates differences between layers. The slab's free faces can set its gap. The melt's height is fixed by an assumed volume for each oxide, which the added thickness mostly repeats.", "note": "This is one small glass. Its step scatters from glass to glass by 0.6 to 1.2 V, depending on the layer, so only the mean of many is a prediction. A state's shares are as the DFT code divides it among the atoms, and another division would give other shares.", "zero_of_the_shifts": "The blank only adds HfO₂ to HfO₂, which should shift nothing, yet its vacuum step lies 0.26 ± 0.05 V from that of the stack with no layer, for an unknown cause. So the zero of these shifts is unsure by about that much, and those from the blank were mostly more negative than the measured ones. This layer's mean shift is negative from the blank and positive from the stack with no layer, so the calculation doesn't show which way it moves a threshold.", "threshold_shift_of_all_cells_V": {"mean": -0.176, "standard_error": 0.06, "cells": 127, "mean_from_the_stack_with_no_layer": 0.085}, "r2SCAN": {"vacuum_step_hafnia_less_silica_eV": -1.746, "slab_gap_eV": 2.659, "highest_filled_state_shares": {"O": 0.94, "Si": 0.0, "Hf": 0.02, "Pa": 0.03, "In": 0.01}, "lowest_empty_state_shares": {"O": 0.09, "Si": 0.0, "Hf": 0.01, "Pa": 0.9, "In": 0.0}, "threshold_shift_V": -0.031, "largest_force_left_eV_per_angstrom": 0.057, "dopants": {"In": {"effective_coordination_number": 4.1, "oxygen_bond_angstrom": 2.109, "share_of_its_oxygens_on_Si": 0.78, "share_of_its_oxygens_on_Hf": 0.22}, "Pa": {"effective_coordination_number": 5.4, "oxygen_bond_angstrom": 2.183, "share_of_its_oxygens_on_Si": 0.29, "share_of_its_oxygens_on_Hf": 0.71}}, "Si_O_Si_bridges": 39, "oxygens_on_one_Si": 18, "O_O_bonds": 0}, "structure_from_the_learned_potentials": {"cell_angstrom": [10.5, 10.5, 30.0], "elements": "O O Si O Si Si Si O O O O Si O O O O O O O Si O Si O Si O Si Si O O Si O Si O O O O O Si O O Si O Si Si O O Si O O O O Si Si O O O Si O Si O O O O O O O O Si O Si Si O O O O O Hf O O Hf Hf Hf O O Hf O O O O O Hf O O Hf Hf Hf Hf O O O O O Hf O Hf O O O Hf O O O O O O O Hf Hf Hf Hf Hf O Hf Hf O O O O O O Hf O O Hf O O O Hf O O Hf O O O O O Pa O Pa O O O Pa O O O In O Pa O O O O O Pa O Pa O In O", "tags": "10101110010010010110101010010010010000111011101000000100111001110110001011212111111121122221121212111121122121122222111111212111111121111221111111111111111111111111111111", "positions_angstrom": [[3.623, 1.396, 10.001], [4.858, 1.587, 7.612], [4.966, 6.869, 9.514], [4.294, 5.002, 6.691], [0.553, 3.649, 11.335], [5.433, 2.005, 13.94], [6.629, 6.419, 19.068], [9.667, 4.363, 6.095], [8.791, 8.791, 8.238], [1.251, 2.294, 11.986], [9.619, 6.216, 7.758], [8.195, 3.984, 6.716], [4.063, 6.094, 10.601], [8.882, 0.385, 5.144], [7.023, 5.058, 6.36], [10.181, 3.332, 10.016], [2.601, 3.229, 5.879], [8.732, 2.375, 15.546], [7.539, 2.707, 10.487], [2.325, 1.642, 5.98], [8.165, 7.461, 14.478], [7.65, 1.052, 5.989], [0.335, 8.368, 12.336], [9.894, 7.629, 8.495], [9.742, 0.048, 14.108], [5.708, 5.776, 6.947], [1.197, 8.036, 6.219], [9.074, 6.404, 12.331], [0.794, 8.129, 7.816], [0.125, 5.529, 6.664], [5.926, 8.018, 10.217], [8.999, 10.402, 8.244], [2.305, 1.253, 7.583], [5.106, 6.8, 18.801], [0.942, 1.291, 5.237], [7.701, 0.554, 7.541], [5.988, 5.991, 8.535], [3.509, 1.893, 8.49], [6.712, 0.159, 10.483], [8.284, 8.75, 11.467], [2.958, 5.448, 11.66], [0.524, 9.231, 5.366], [6.684, 9.14, 11.087], [8.864, 6.022, 13.907], [10.235, 5.727, 14.714], [8.339, 3.732, 8.312], [1.78, 8.075, 13.115], [3.242, 3.494, 8.499], [4.696, 9.592, 7.056], [5.389, 7.23, 6.286], [7.774, 2.646, 5.937], [4.857, 0.524, 6.354], [4.173, 8.086, 6.963], [9.991, 3.882, 12.559], [3.883, 7.493, 8.457], [3.593, 0.827, 5.371], [8.815, 2.668, 9.48], [5.754, 8.549, 14.924], [9.594, 7.708, 11.558], [1.544, 5.079, 7.324], [6.196, 0.616, 5.456], [5.757, 2.0, 12.307], [1.593, 4.823, 10.939], [10.033, 7.367, 10.059], [0.556, 6.672, 5.598], [9.174, 1.029, 9.437], [2.389, 6.626, 12.621], [10.387, 0.167, 5.724], [2.803, 8.039, 6.103], [2.924, 4.26, 7.094], [7.032, 1.492, 11.401], [10.269, 0.291, 7.334], [5.063, 2.762, 21.308], [8.437, 0.986, 22.06], [6.053, 4.464, 23.033], [2.886, 9.204, 12.753], [1.778, 6.21, 24.009], [4.945, 6.187, 21.637], [4.34, 3.923, 18.164], [6.946, 7.638, 16.282], [1.302, 5.895, 20.359], [10.048, 1.932, 17.172], [1.687, 5.878, 18.412], [8.568, 7.945, 22.05], [9.463, 0.961, 23.787], [7.545, 2.658, 20.336], [0.271, 0.206, 16.734], [6.052, 0.963, 23.04], [8.249, 2.711, 24.134], [3.108, 7.962, 23.971], [6.941, 6.216, 22.414], [7.849, 9.631, 16.079], [2.22, 9.729, 18.408], [1.778, 9.707, 24.013], [4.038, 7.943, 22.136], [6.942, 2.712, 22.415], [5.842, 2.956, 19.024], [8.247, 6.206, 24.13], [7.211, 6.758, 20.529], [9.987, 2.366, 19.324], [9.676, 6.065, 19.452], [0.591, 0.855, 20.829], [9.465, 4.462, 23.774], [7.582, 7.538, 18.309], [7.0, 4.31, 15.827], [3.104, 0.959, 23.96], [0.027, 2.704, 23.071], [0.843, 2.474, 15.372], [6.942, 9.713, 22.418], [8.435, 4.52, 21.929], [2.494, 6.265, 22.114], [8.247, 9.707, 24.14], [0.026, 6.209, 23.074], [0.026, 9.707, 23.083], [6.051, 7.963, 23.041], [0.738, 4.457, 24.847], [3.952, 4.466, 22.064], [4.01, 0.981, 22.12], [1.432, 9.582, 20.288], [9.006, 4.128, 19.802], [8.963, 0.711, 20.046], [0.365, 4.162, 20.71], [9.464, 7.962, 23.783], [8.983, 7.961, 20.031], [3.106, 4.463, 23.959], [3.272, 8.283, 20.224], [3.13, 7.694, 16.852], [2.543, 9.734, 22.167], [9.985, 9.597, 19.409], [6.756, 2.806, 17.249], [1.567, 2.529, 20.108], [5.029, 9.726, 21.466], [0.738, 0.962, 24.856], [6.678, 0.664, 16.986], [2.666, 4.422, 16.054], [2.835, 4.384, 20.365], [3.195, 0.87, 20.185], [1.777, 2.708, 24.007], [0.737, 7.956, 24.855], [7.613, 9.642, 20.465], [1.489, 9.154, 16.472], [1.69, 2.342, 18.063], [8.387, 0.917, 18.053], [2.574, 2.605, 22.138], [7.007, 4.823, 18.969], [5.724, 5.9, 16.194], [9.907, 2.126, 13.758], [2.8, 0.008, 15.672], [2.908, 2.259, 16.198], [3.863, 1.528, 13.818], [6.268, 0.838, 14.763], [8.199, 5.9, 16.485], [4.37, 9.747, 18.974], [0.559, 7.796, 20.715], [9.68, 4.05, 17.655], [4.584, 1.374, 16.945], [4.125, 9.616, 14.293], [5.535, 3.358, 14.764], [7.81, 9.68, 13.967], [5.825, 0.921, 19.022], [3.647, 4.19, 12.364], [7.86, 4.765, 14.078], [6.103, 9.387, 12.573], [5.713, 9.325, 17.456], [10.382, 5.871, 16.89], [10.48, 7.838, 17.1], [3.69, 5.807, 17.336], [1.507, 8.148, 14.705], [3.355, 2.247, 11.809], [8.137, 1.16, 12.548]]}, "structure_after_r2SCAN": {"cell_angstrom": [10.5, 10.5, 30.0], "elements": "O O Si O Si Si Si O O O O Si O O O O O O O Si O Si O Si O Si Si O O Si O Si O O O O O Si O O Si O Si Si O O Si O O O O Si Si O O O Si O Si O O O O O O O O Si O Si Si O O O O O Hf O O Hf Hf Hf O O Hf O O O O O Hf O O Hf Hf Hf Hf O O O O O Hf O Hf O O O Hf O O O O O O O Hf Hf Hf Hf Hf O Hf Hf O O O O O O Hf O O Hf O O O Hf O O Hf O O O O O Pa O Pa O O O Pa O O O In O Pa O O O O O Pa O Pa O In O", "tags": "10101110010010010110101010010010010000111011101000000100111001110110001011212111111121122221121212111121122121122222111111212111111121111221111111111111111111111111111111", "positions_angstrom": [[3.641, 1.362, 9.99], [4.858, 1.587, 7.612], [4.937, 6.82, 9.507], [4.294, 5.002, 6.691], [0.575, 3.507, 11.364], [5.528, 1.788, 13.952], [6.69, 6.096, 19.04], [9.667, 4.363, 6.095], [8.791, 8.791, 8.238], [1.303, 2.134, 11.952], [9.619, 6.216, 7.758], [8.195, 3.984, 6.716], [4.04, 5.997, 10.559], [8.882, 0.385, 5.144], [7.023, 5.058, 6.36], [10.17, 3.296, 10.048], [2.601, 3.229, 5.879], [8.839, 2.153, 15.482], [7.544, 2.629, 10.503], [2.325, 1.642, 5.98], [8.196, 7.239, 14.448], [7.65, 1.052, 5.989], [0.331, 8.208, 12.305], [9.894, 7.629, 8.495], [9.749, -0.218, 14.088], [5.708, 5.776, 6.947], [1.197, 8.036, 6.219], [9.141, 6.182, 12.313], [0.794, 8.129, 7.816], [0.125, 5.529, 6.664], [5.881, 7.948, 10.252], [8.999, 10.402, 8.244], [2.305, 1.253, 7.583], [5.174, 6.529, 18.768], [0.942, 1.291, 5.237], [7.701, 0.554, 7.541], [5.988, 5.991, 8.535], [3.509, 1.893, 8.49], [6.803, 0.039, 10.488], [8.214, 8.547, 11.6], [2.995, 5.324, 11.65], [0.524, 9.231, 5.366], [6.65, 9.042, 11.123], [8.909, 5.8, 13.893], [10.268, 5.532, 14.73], [8.339, 3.732, 8.312], [1.78, 7.929, 13.067], [3.242, 3.494, 8.499], [4.696, 9.592, 7.056], [5.389, 7.23, 6.286], [7.774, 2.646, 5.937], [4.857, 0.524, 6.354], [4.173, 8.086, 6.963], [10.038, 3.646, 12.628], [3.883, 7.493, 8.457], [3.593, 0.827, 5.371], [8.81, 2.654, 9.478], [5.84, 8.301, 14.852], [9.571, 7.54, 11.573], [1.544, 5.079, 7.324], [6.196, 0.616, 5.456], [5.837, 1.854, 12.323], [1.615, 4.68, 10.99], [9.973, 7.317, 10.05], [0.556, 6.672, 5.598], [9.189, 1.016, 9.44], [2.426, 6.493, 12.618], [10.387, 0.167, 5.724], [2.803, 8.039, 6.103], [2.924, 4.26, 7.094], [7.12, 1.372, 11.408], [10.269, 0.291, 7.334], [5.119, 2.376, 21.272], [8.494, 0.62, 22.023], [6.109, 4.073, 22.998], [2.862, 9.076, 12.701], [1.834, 5.819, 23.974], [5.008, 5.792, 21.591], [4.416, 3.593, 18.122], [6.975, 7.352, 16.261], [1.375, 5.536, 20.318], [10.113, 1.612, 17.148], [1.767, 5.531, 18.374], [8.628, 7.562, 22.02], [9.519, 0.57, 23.752], [7.603, 2.301, 20.298], [0.401, -0.099, 16.767], [6.108, 0.572, 23.005], [8.305, 2.32, 24.099], [3.164, 7.571, 23.936], [6.997, 5.825, 22.379], [7.898, 9.34, 16.058], [2.356, 9.345, 18.397], [1.834, 9.316, 23.978], [4.092, 7.545, 22.11], [6.998, 2.322, 22.38], [5.889, 2.604, 19.001], [8.303, 5.815, 24.095], [7.269, 6.415, 20.503], [10.06, 2.02, 19.295], [9.756, 5.708, 19.39], [0.653, 0.494, 20.801], [9.521, 4.071, 23.739], [7.651, 7.209, 18.29], [7.146, 4.009, 15.848], [3.16, 0.569, 23.925], [0.083, 2.313, 23.036], [0.944, 2.107, 15.348], [6.998, 9.323, 22.383], [8.487, 4.155, 21.893], [2.56, 5.875, 22.085], [8.303, 9.317, 24.105], [0.082, 5.818, 23.039], [0.082, 9.316, 23.047], [6.107, 7.572, 23.006], [0.794, 4.066, 24.812], [4.012, 4.078, 22.038], [4.063, 0.586, 22.091], [1.5, 9.215, 20.263], [9.065, 3.773, 19.765], [9.037, 0.352, 20.01], [0.418, 3.811, 20.686], [9.52, 7.571, 23.748], [9.057, 7.604, 20.001], [3.162, 4.072, 23.924], [3.303, 7.875, 20.21], [3.177, 7.33, 16.773], [2.616, 9.345, 22.144], [10.063, 9.237, 19.389], [6.843, 2.462, 17.256], [1.62, 2.18, 20.087], [5.096, 9.329, 21.387], [0.794, 0.571, 24.821], [6.716, 0.34, 16.984], [2.749, 4.071, 16.047], [2.896, 4.0, 20.335], [3.268, 0.454, 20.159], [1.833, 2.318, 23.972], [0.793, 7.565, 24.819], [7.692, 9.277, 20.44], [1.587, 8.836, 16.441], [1.75, 2.027, 18.048], [8.467, 0.582, 18.016], [2.638, 2.212, 22.107], [7.037, 4.491, 18.95], [5.814, 5.599, 16.209], [10.033, 1.84, 13.724], [2.914, -0.321, 15.629], [2.976, 1.908, 16.206], [3.954, 1.314, 13.828], [6.369, 0.602, 14.751], [8.286, 5.639, 16.476], [4.467, 9.323, 18.996], [0.615, 7.426, 20.698], [9.664, 3.724, 17.629], [4.656, 1.044, 16.912], [4.227, 9.397, 14.16], [5.633, 3.112, 14.815], [7.832, 9.429, 13.981], [5.875, 0.552, 18.988], [3.731, 4.087, 12.353], [7.869, 4.575, 14.074], [6.026, 9.351, 12.579], [5.768, 8.97, 17.421], [10.428, 5.548, 16.902], [10.593, 7.502, 17.11], [3.776, 5.47, 17.29], [1.474, 7.968, 14.644], [3.429, 2.14, 11.83], [8.226, 1.009, 12.544]]}, "run_times": ["melt and quench of 2 cells with the learned potential PET-MAD, 64 runs (170 atoms): 4,447 to 6,312 s each on 4 vCPUs (AMD EPYC).", "r²SCAN relaxation, 128 runs (170 atoms): 335 to 3,341 s each on 16 vCPUs (AMD EPYC, Intel Xeon).", "HSE06 single point, 4 runs (170 atoms): 583 to 734 s each on 16 vCPUs (AMD EPYC)."]}